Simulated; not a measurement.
{"formula": "ZrO2", "space_group": "Pca2_1", "property": "a dopant's or impurity's charge states, levels and formation energy", "of": {"defect": "interstitial P"}, "series": ["Guests between the atoms in ZrO2 (Pca2_1)", "P between the atoms in different crystals"], "results": {"r²SCAN": {"method": {"name": "r²SCAN supercell at one k-point, searched from several starting structures in PBEsol, with more supplied afterwards, corrected for its size, and set against HSE06's band edges, with the energies of the states that are stable or nearly so from a larger supercell of 192 atoms", "program": "VASP 6.6.1 for the supercells and the alignment of the band edges, and our DFT code for the host's permittivities, gap in HSE06 and competing phases, with our own scripts for the search, the relaxations and the size correction", "known_error": "As it's run here, against 10 measured levels of interstitials (all in Si or Ge), this method was 0.08 eV off on average, or 7% of the gap (18% at worst), where guessing mid-gap is 27% off. Any that it didn't find in the gap (2) count as at its edge. That passed our mark. The tests of the method as it's run here weren't blind: the calculation, and our rules for which values count, were refined after results on those cases had been seen, though nothing was fitted to them. Formation energies were checked only for 8 interstitial 3d metals in Si, and were 0.43 eV (16%) from measured ones on average, and mostly too low.", "formation_energies": "They are VASP's, all lowered by 0.08 eV, which is our DFT code's difference from it on single points at a charge of +3, each with its own elements. That is because VASP's PAW files here are lighter. At a charge of +5 the shifted energy still lies about 0.10 eV above our DFT code's."}, "values": {"host_band_gap_in_HSE06_eV": 5.5, "stable_charges": null, "transition_levels": [{"charges": "+5/+3", "above_valence_band_eV": null, "below_conduction_band_eV": null}, {"charges": "+3/+1", "above_valence_band_eV": 3.51, "below_conduction_band_eV": 1.99}, {"charges": "+1/-1", "above_valence_band_eV": 3.73, "below_conduction_band_eV": 1.77}, {"charges": "-1/-3", "above_valence_band_eV": 3.75, "below_conduction_band_eV": 1.75}], "formation_energy_with_fermi_level_at_valence_band_top_eV": {"+5": null, "+3": -4.9, "+2": -0.86, "+1": 2.11, "0": 6.41, "-1": 9.56, "-2": 13.94, "-3": 17.06}, "formation_energy_with_fermi_level_in_mid_gap_eV": null, "growth_for_these_energies": {"favours_the_defect": "most", "chemical_potentials_from_elements_at_0_K_eV": {"P": 0.0}, "in_equilibrium_with": ["elemental P"]}}, "bader_charges": {"method": "Bader's partition of r²SCAN's density in our DFT code, on VASP's structures and spins, in units of e. They are usually much smaller than formal charges.", "by_the_cell's_charge": {"+5": {"guest": 3.79, "nearest_neighbours": [{"element": "O", "count": 6, "mean_charge": -1.46, "in_the_perfect_crystal": -1.35}]}, "+3": {"guest": 2.47, "nearest_neighbours": [{"element": "O", "count": 3, "mean_charge": -1.52, "in_the_perfect_crystal": -1.35}]}, "+1": {"guest": 1.16, "nearest_neighbours": [{"element": "O", "count": 2, "mean_charge": -1.48, "in_the_perfect_crystal": -1.34}]}, "−1": {"guest": -0.14, "nearest_neighbours": [{"element": "O", "count": 1, "mean_charge": -1.41, "in_the_perfect_crystal": -1.34}]}, "−3": {"guest": -1.34, "nearest_neighbours": [{"element": "Zr", "count": 4, "mean_charge": 2.51, "in_the_perfect_crystal": 2.69}, {"element": "O", "count": 5, "mean_charge": -1.35, "in_the_perfect_crystal": -1.35}]}}}, "second_code": {"method": "Our DFT code repeated the stable states in r²SCAN as single points on VASP's structures and spins, with its own PAW files and its own energies of the elements. It then searched each for a lower electronic state, with the spin free and the atoms held. The structures, the band edges, any change in a larger supercell and any hydrogen-like estimate are taken from the first calculation, so those aren't checked.", "levels_above_valence_band": {"(+3/+1)": {"VASP_eV": 3.51, "dft_eV": 3.52, "difference_as_percent_of_the_gap": 0.3}, "(+1/−1)": {"VASP_eV": 3.73, "dft_eV": 3.72, "difference_as_percent_of_the_gap": -0.1}, "(−1/−3)": {"VASP_eV": 3.75, "dft_eV": 3.76, "difference_as_percent_of_the_gap": 0.1}}, "search_by_charge": {"+5": "It found no state more than 0.05 eV lower.", "+3": "It found no state more than 0.05 eV lower.", "+1": "It found no state more than 0.05 eV lower.", "−1": "It found no state more than 0.05 eV lower.", "−3": "It found no state more than 0.05 eV lower."}}, "g0w0": {"method": "Our DFT code ran G₀W₀ from r²SCAN, without spin–orbit coupling, on the host's own cell, with a k-mesh of 3×3×3, and on the defect's closed shells, with the supercell's 96 sites and one k-point. A closed shell's quasiparticle gives the level with the atoms held, and our own code corrects that for the cell's size, taking its charge as a point. VASP's energy of the relaxation that follows is added where an electron leaves, and subtracted where one arrives. A level that takes several electrons at once is the mean of its steps. These levels weren't converged in the cell's size or checked against measurements, and a d or f level can depend strongly on the functional from which G₀W₀ starts.", "host's_gap_eV": 5.74, "levels": {"(+1/−1)": {"r²SCAN's_level_as_percent_of_HSE06's_gap": 68, "G₀W₀'s_level_above_its_valence_band_eV": 3.85, "as_percent_of_its_gap": 67, "steps": [{"from_charge": 1, "to_charge": 0, "G₀W₀'s_level_with_the_atoms_held_eV": 5.49, "r²SCAN's_relaxation_energy_eV": 0.9, "change_in_a_larger_supercell_eV": -0.02}, {"from_charge": -1, "to_charge": 0, "G₀W₀'s_level_with_the_atoms_held_eV": 1.95, "r²SCAN's_relaxation_energy_eV": 1.29, "change_in_a_larger_supercell_eV": -0.1}]}, "(−1/−3)": {"r²SCAN's_level_as_percent_of_HSE06's_gap": 68, "G₀W₀'s_level_above_its_valence_band_eV": 3.91, "as_percent_of_its_gap": 68, "steps": [{"from_charge": -1, "to_charge": -2, "G₀W₀'s_level_with_the_atoms_held_eV": 5.72, "r²SCAN's_relaxation_energy_eV": 1.03, "change_in_a_larger_supercell_eV": 0.02}, {"from_charge": -3, "to_charge": -2, "G₀W₀'s_level_with_the_atoms_held_eV": 2.22, "r²SCAN's_relaxation_energy_eV": 0.91, "change_in_a_larger_supercell_eV": -0.02}]}}}}, "HSE06": {"method": {"name": "HSE06 supercell at one k-point, with the atoms relaxed from where r²SCAN left them after a search in PBEsol, and from the structures that were supplied afterwards, and corrected for its size, with r²SCAN's changes of energy in a larger supercell of 192 atoms", "program": "Our DFT code, after the semilocal runs in VASP 6.6.1, with our own scripts for the search, the relaxations and the size correction", "known_error": "As it's run here, against 9 measured levels of interstitials (all in Si or Ge), this method was 0.13 eV off on average, or 12% of the gap (28% at worst), where guessing mid-gap is 26% off. Any that it didn't find in the gap (2) count as at its edge. That missed our pass mark, since it lacked over a fifth of the levels. It gave no value for 1 more. The tests of the method as it's run here weren't blind: the calculation, and our rules for which values count, were refined after results on those cases had been seen, though nothing was fitted to them."}, "values": {"host_band_gap_eV": 5.53, "stable_charges": null, "transition_levels": [{"charges": "+5/+3", "above_valence_band_eV": null, "below_conduction_band_eV": null}, {"charges": "+3/+1", "above_valence_band_eV": 3.64, "below_conduction_band_eV": 1.89}, {"charges": "+1/-1", "above_valence_band_eV": 3.81, "below_conduction_band_eV": 1.72}, {"charges": "-1/-3", "above_valence_band_eV": 3.94, "below_conduction_band_eV": 1.59}]}}, "DD-RSH-CAM": {"method": {"name": "DD-RSH-CAM supercell at one k-point, with the atoms relaxed from where r²SCAN left them after a search in PBEsol, and from the structures that were supplied afterwards, and corrected for its size, with r²SCAN's changes of energy in a larger supercell of 192 atoms", "program": "Our DFT code, after the semilocal runs in VASP 6.6.1, with our own scripts for the search, the relaxations and the size correction", "known_error": "As it's run here, against 9 measured levels of interstitials (all in Si or Ge), this method was 0.23 eV off on average, or 20% of the gap (54% at worst), and mostly too high, where guessing mid-gap is 26% off. Any that it didn't find in the gap (2) count as at its edge. That missed our pass mark, since it lacked over a fifth of the levels. It gave no value for 1 more. The tests of the method as it's run here weren't blind: the calculation, and our rules for which values count, were refined after results on those cases had been seen, though nothing was fitted to them."}, "values": {"host_band_gap_eV": 6.48, "stable_charges": null, "transition_levels": [{"charges": "+5/+3", "above_valence_band_eV": null, "below_conduction_band_eV": null}, {"charges": "+3/+1", "above_valence_band_eV": 4.41, "below_conduction_band_eV": 2.07}, {"charges": "+1/-1", "above_valence_band_eV": 4.42, "below_conduction_band_eV": 2.05}, {"charges": "-1/-3", "above_valence_band_eV": 4.64}]}}}, "explaining_quantities": {"about": "These are for the first supercell, and the charges that came out stable, except those whose energy is only an estimate. Each functional relaxes from the last one's structure, and stops once it's predicted to gain under 8 meV more (16 in r²SCAN, after its first step), so distances may be a few hundredths of an Å off its own minimum, or still the last one's. One k-point can split bonds that should be equal, by as much as 6% for a soft centre in a narrow gap, and so a splitting of that size doesn't show a real distortion. A guest's move off its site may be false too. Orbitals are Kohn–Sham ones at the supercell's one k-point, which misses the band edges, and count from that functional's own valence-band top with no correction for the cell's charge, so they aren't transition levels. The nearest atoms needn't all be bonded.", "host_band_edges_on_r²SCAN's_structure_with_the_mean_potentials_aligned": {"r²SCAN": {"valence_band_top_eV": 0.0, "conduction_band_bottom_eV": 4.39}, "HSE06": {"valence_band_top_eV": -0.73, "conduction_band_bottom_eV": 4.77}}, "host_static_permittivity_in_r²SCAN_principal_values": [21.9, 27.6, 28.1], "r²SCAN": {"moments_and_shares": "within VASP's atomic spheres", "by_charge": {"+5": {"is_settled": false, "nearest_atoms_Å": {"O": [1.69, 1.7, 1.71, 1.71, 1.71, 1.73]}, "largest_move_of_a_host_atom_Å": 1.04, "the_cell's_moment_μB": 0, "highest_filled_orbital": {"eV": -0.05, "percent_on_the_guest": 0}, "lowest_empty_orbital": {"eV": 4.31, "percent_on_the_guest": 2}}, "+3": {"is_settled": false, "nearest_atoms_Å": {"O": [1.57, 1.59, 1.6, 2.42]}, "largest_move_of_a_host_atom_Å": 1.41, "the_cell's_moment_μB": 0, "highest_filled_orbital": {"eV": 0.32, "percent_on_the_guest": 21}, "lowest_empty_orbital": {"eV": 4.02, "percent_on_the_guest": 0}}, "+1": {"is_settled": false, "nearest_atoms_Å": {"O": [1.66, 1.69, 2.21, 2.39]}, "largest_move_of_a_host_atom_Å": 0.44, "the_cell's_moment_μB": 0, "highest_filled_orbital": {"eV": 1.74, "percent_on_the_guest": 28}, "lowest_empty_orbital": {"eV": 4.29, "percent_on_the_guest": 3}}, "-1": {"is_settled": false, "nearest_atoms_Å": {"O": [1.69, 2.49], "Zr": [2.45, 2.53]}, "largest_move_of_a_host_atom_Å": 1.04, "the_cell's_moment_μB": 0, "highest_filled_orbital": {"eV": 1.67, "percent_on_the_guest": 31}, "lowest_empty_orbital": {"eV": 4.29, "percent_on_the_guest": 1}}, "-3": {"is_settled": false, "nearest_atoms_Å": {"Zr": [2.38, 2.42, 2.55, 2.81], "O": [2.64, 2.73, 2.81, 2.87, 2.87, 2.96]}, "largest_move_of_a_host_atom_Å": 2.9, "the_cell's_moment_μB": 0, "highest_filled_orbital": {"eV": 1.64, "percent_on_the_guest": 40}, "lowest_empty_orbital": {"eV": 4.32, "percent_on_the_guest": 0}}}}, "HSE06": {"moments_and_shares": "Hirshfeld's and Voronoi's, in our DFT code", "by_charge": {"+5": {"is_settled": false, "nearest_atoms_Å": {"O": [1.68, 1.7, 1.7, 1.7, 1.7, 1.73]}, "largest_move_of_a_host_atom_Å": 1.02, "the_cell's_moment_μB": 0, "highest_filled_orbital": {"eV": -0.06, "percent_on_the_guest": 0}, "lowest_empty_orbital": {"eV": 5.48, "percent_on_the_guest": 1}}, "+3": {"is_settled": false, "nearest_atoms_Å": {"O": [1.57, 1.59, 1.6, 2.44]}, "largest_move_of_a_host_atom_Å": 1.42, "the_cell's_moment_μB": 0, "highest_filled_orbital": {"eV": 0.49, "percent_on_the_guest": 29}, "lowest_empty_orbital": {"eV": 5.17, "percent_on_the_guest": 2}}, "+1": {"is_settled": false, "nearest_atoms_Å": {"O": [1.65, 1.67, 2.22, 2.41]}, "largest_move_of_a_host_atom_Å": 0.45, "the_cell's_moment_μB": 0, "highest_filled_orbital": {"eV": 2.08, "percent_on_the_guest": 35}, "lowest_empty_orbital": {"eV": 5.45, "percent_on_the_guest": 6}}, "-1": {"is_settled": false, "nearest_atoms_Å": {"O": [1.69, 2.48], "Zr": [2.44, 2.51]}, "largest_move_of_a_host_atom_Å": 1.02, "the_cell's_moment_μB": 0, "highest_filled_orbital": {"eV": 1.94, "percent_on_the_guest": 40}, "lowest_empty_orbital": {"eV": 5.4, "percent_on_the_guest": 3}}, "-3": {"is_settled": false, "nearest_atoms_Å": {"Zr": [2.4, 2.43, 2.55, 2.82], "O": [2.64, 2.73, 2.8, 2.85, 2.87, 2.97]}, "largest_move_of_a_host_atom_Å": 2.91, "the_cell's_moment_μB": 0, "highest_filled_orbital": {"eV": 2.02, "percent_on_the_guest": 50}, "lowest_empty_orbital": {"eV": 5.43, "percent_on_the_guest": 2}}}}, "DD-RSH-CAM": {"moments_and_shares": "Hirshfeld's and Voronoi's, in our DFT code", "by_charge": {"+5": {"is_settled": false, "nearest_atoms_Å": {"O": [1.67, 1.68, 1.68, 1.69, 1.7, 1.72]}, "largest_move_of_a_host_atom_Å": 1.0, "the_cell's_moment_μB": 0, "highest_filled_orbital": {"eV": -0.05, "percent_on_the_guest": 0}, "lowest_empty_orbital": {"eV": 6.46, "percent_on_the_guest": 1}}, "+3": {"is_settled": false, "nearest_atoms_Å": {"O": [1.56, 1.57, 1.58], "Zr": [2.45]}, "largest_move_of_a_host_atom_Å": 1.4, "the_cell's_moment_μB": 0, "highest_filled_orbital": {"eV": 0.71, "percent_on_the_guest": 32}, "lowest_empty_orbital": {"eV": 6.14, "percent_on_the_guest": 2}}, "+1": {"is_settled": false, "nearest_atoms_Å": {"O": [1.63, 1.65, 2.25, 2.42]}, "largest_move_of_a_host_atom_Å": 0.45, "the_cell's_moment_μB": 0, "highest_filled_orbital": {"eV": 2.43, "percent_on_the_guest": 36}, "lowest_empty_orbital": {"eV": 6.41, "percent_on_the_guest": 5}}, "-1": {"is_settled": false, "nearest_atoms_Å": {"O": [1.67, 2.51], "Zr": [2.46, 2.5]}, "largest_move_of_a_host_atom_Å": 1.01, "the_cell's_moment_μB": 0, "highest_filled_orbital": {"eV": 2.24, "percent_on_the_guest": 42}, "lowest_empty_orbital": {"eV": 6.35, "percent_on_the_guest": 4}}, "-3": {"is_settled": false, "nearest_atoms_Å": {"Zr": [2.4, 2.44, 2.54, 2.85], "O": [2.64, 2.74, 2.79, 2.85, 2.88, 3.0]}, "largest_move_of_a_host_atom_Å": 2.92, "the_cell's_moment_μB": 0, "highest_filled_orbital": {"eV": 2.32, "percent_on_the_guest": 52}, "lowest_empty_orbital": {"eV": 6.35, "percent_on_the_guest": 3}}}}}, "structure": {"host": {"relaxed_in": "r²SCAN", "relaxed_by": "our DFT code", "cell": {"a": 5.286, "b": 5.072, "c": 5.097}, "sites": [["Zr", "4a", 0.0306, 0.2335, 0], ["O", "4a", 0.1342, 0.4323, 0.3583], ["O", "4a", 0.2294, 0.9637, 0.7512]], "starting_structure": "a calculated one from the Materials Project"}, "defect_in_r²SCAN": {"supercell_vectors_Å": [[10.572, 0.0, 0.0], [5.286, -10.144, 0.0], [5.286, 0.0, -10.195]], "the_16_nearest_atoms_from_the_guest_by_charge_Å": {"+5, not settled": [["O", -0.17, 1.1, -1.28], ["O", -1.09, 0.97, 0.87], ["O", 0.02, -1.19, 1.23], ["O", 1.22, 0.9, 0.79], ["O", -1.13, -1.05, -0.75], ["O", 1.25, -0.83, -0.86], ["Zr", -2.78, 0.09, -0.03], ["Zr", 0.68, -2.75, -0.17], ["Zr", 0.7, 2.78, -0.15], ["Zr", 0.93, -0.11, 2.77], ["Zr", 1.01, 0.2, -2.83], ["O", 2.3, 1.53, -1.42], ["Zr", 3.23, 0.13, -0.11], ["O", 2.63, -0.94, 1.7], ["O", -2.84, -1.01, 1.71], ["O", 0.01, -1.47, -3.48]], "+3, not settled": [["O", 1.01, 1.12, -0.45], ["O", 0.53, -0.87, 1.22], ["O", 0.27, -1.09, -1.14], ["O", -0.48, 1.31, 1.98], ["Zr", -2.28, 0.77, 0.38], ["Zr", 1.92, -2.2, 0.11], ["Zr", 1.48, 0.3, -2.52], ["O", -2.65, -0.69, -1.11], ["O", -2.42, -0.81, 1.59], ["O", -1.73, 2.41, -0.53], ["O", 2.82, -0.68, -1.14], ["Zr", 1.42, 0.4, 2.76], ["O", -0.38, 1.32, -3.03], ["Zr", -1.34, -2.05, -2.41], ["O", 3.05, -0.68, 1.44], ["O", -1.82, -2.99, -0.58]], "+1, not settled": [["O", -1.0, 0.73, -1.11], ["O", 0.13, 1.14, 1.24], ["O", 1.06, -1.65, 1.02], ["O", 0.71, -1.51, -1.71], ["O", 1.56, 1.5, -1.11], ["Zr", 2.4, -0.45, -0.37], ["Zr", -0.78, -0.69, 2.26], ["Zr", -0.25, 2.64, -0.5], ["Zr", -0.31, -2.84, -0.32], ["O", -2.46, 0.44, 1.5], ["O", -1.83, -2.11, 0.99], ["O", -1.88, -1.71, -1.62], ["Zr", -3.01, -0.52, -0.29], ["Zr", -0.62, -0.51, -3.05], ["O", 2.86, 0.53, 1.45], ["Zr", 2.04, 2.24, 2.14]], "-1, not settled": [["O", 0.21, -1.18, -1.2], ["Zr", -2.34, 0.25, 0.7], ["O", -0.63, 1.88, 1.5], ["Zr", 0.61, 0.6, -2.38], ["Zr", 1.01, -2.3, 0.41], ["O", -0.36, 2.36, -1.31], ["O", -1.3, -0.44, 2.46], ["O", 2.18, 1.46, -1.08], ["Zr", 0.55, 0.49, 2.79], ["Zr", 0.91, 2.79, 0.22], ["O", -2.59, -1.34, -0.45], ["O", 1.44, -1.3, 2.33], ["O", 2.75, -1.23, -0.35], ["O", 2.14, 1.49, 1.54], ["O", -1.17, -0.44, -3.1], ["O", -0.5, -3.17, 1.6]], "-3, not settled": [["Zr", -0.66, 2.26, 0.31], ["Zr", 2.33, -0.56, 0.36], ["Zr", -0.29, -0.78, -2.41], ["O", 0.97, -2.2, -1.11], ["O", -1.77, -1.77, -1.11], ["O", -2.53, 1.16, -0.37], ["Zr", -0.21, -0.67, 2.72], ["O", -1.06, 1.2, 2.38], ["O", 0.94, -2.23, 1.54], ["O", -1.85, -1.73, 1.53], ["Zr", -0.55, -2.96, 0.23], ["O", 1.7, 0.03, 2.56], ["O", 2.62, 1.45, 0.79], ["O", 0.96, 2.95, -1.05], ["Zr", -3.2, -0.69, 0.25], ["O", -1.17, 0.99, -2.95]]}}}, "notes": {"on all the methods": ["Charges from +5 to −3 were calculated, in a supercell of 96 atoms whose images lie 10.6 Å apart. There, at one mean-value k-point, away from Γ, VASP relaxed 139 defect structures with PBEsol, and then, with r²SCAN, the best at each charge that the defect held. A relaxation stops, often at its first step in the second functional, once it is predicted to gain under 4 meV more in the first or 8 meV in the second (16 after its first step), and that gain is counted. One that runs out of steps may have up to 50 meV left. The size correction (after Kumagai and Oba) uses a static permittivity of 22 to 28 by axis. Of the structures in PBEsol, 60 began from random places, at charges of +5, +3, +1, −1 and −3, and two of these came to no usable end. Where PBEsol left other forms near the best there, the lowest few were relaxed in r²SCAN too. Last, 17 in PBEsol began from the best structure of a nearby charge. That stage, with its finds carried to nearby charges, lowered the first supercell's own state by 0.54 eV at +5, 0.59 eV at +3, 0.38 eV at +2, 0.50 eV at −2 and 1.14 eV at −3. Since the first supercell's size can decide between close structures, one more of them, at a charge of +5, was relaxed in r²SCAN in a larger one too. No clearly lower state came of that. After all that, one more structure was supplied, since other runs of ours suggested a lower state or a further stable charge. At −1 there was one from an earlier pass of this study, which the present one had replaced or dropped. That one was relaxed in r²SCAN in the first supercell and, if it was sound there, in the larger one, which decides. That lowered r²SCAN's own state by 0.13 eV at −1. No such find was supplied at other charges, whose changes in the larger supercell stay as they were.", "But for what was supplied, only its likeliest places and some random ones were calculated, so a lower one may have been missed.", "A guest that takes a host atom's site, and leaves that atom between the others, can count as this defect too, but the search often misses such forms. The values aren't compared with those of the two as separate defects, which may cost less.", "At a charge of −3 it has in effect taken one O's site in the first supercell, so the atom without a site is the host's.", "Only the nearest neighbours are listed, so longer bonds may be left out.", "Every value leaves out spin–orbit coupling, which in r²SCAN hardly changes the host's gap.", "The host was relaxed with its symmetry kept. On a coarser k-mesh that both codes took, VASP's gap with the supercell's PAW files differs from our DFT code's in HSE06 by +0.004 eV (+0.1%), and in DD-RSH-CAM by +0.013 eV (+0.2%).", "DD-RSH-CAM's share of exact exchange comes from the electronic permittivity in r²SCAN, and wasn't made self-consistent. Fitted to the screening in the random-phase approximation on r²SCAN's bands, its inverse range is 1.49 Å⁻¹.", "The search can still miss a lower structure. In 91 settled defects of a random sample, twelve further random starting structures at each charge that they held lowered the least energy at some Fermi level by over 0.1 eV in 11, in r²SCAN's first supercell. The median of those falls was 0.4 eV (17% of the gap), and the largest 1.9 eV. Counting unstable charges too, 27 of 424 states fell by over 0.1 eV. This record's values include no such further random structures.", "At a charge of +2, the search's last stage replaced its earlier state, for a gain of under 0.5 eV. That earlier state could still be the lower in a larger supercell or a hybrid.", "To scale any error here, 0.1 eV is 1.8% of this crystal's gap in HSE06. The tests and other runs of ours that the methods' notes cite mostly used earlier builds of the programs."], "on r²SCAN": ["Aligned by the mean electrostatic potential, HSE06's valence-band top lies 0.73 eV below r²SCAN's, and its conduction-band bottom 0.38 eV above r²SCAN's, whose gap is 4.39 eV with the supercell's settings. Unless it is said below, a deep level stays put while those edges move, so its depth changes by that edge's shift.", "With r²SCAN, VASP also relaxed the states that are stable or nearly so in a larger supercell, of 192 atoms whose images lie 14.4 Å apart, and corrected them likewise. That changed their energies by +0.86 eV at +5, +0.30 eV at +4, +0.29 eV at +3, +0.16 eV at +2, −0.03 eV at +1, −0.05 eV at 0, −0.15 eV at −1, −0.13 eV at −2 and −0.15 eV at −3. The results include those changes, while the structures are the first cell's. Any other charge takes the change of the nearest one that was repeated. Counting from the valence-band top, the first cell alone gave (+5/+3) at 2.70 eV; (+3/+1) at 3.67 eV; (+1/−3) at 3.77 eV. Not all of that is settled. A still larger cell might move (+5/+3), (+3/+1) and the formation energy by up to as much again, either way.", "The level (+3/+1) takes more than one electron at once (negative U), and there the charge +2 lies 0.54 eV higher. The level (+1/−1) takes more than one electron at once (negative U), and there the charge 0 lies 0.57 eV higher. The level (−1/−3) takes more than one electron at once (negative U), and there the charge −2 lies 0.63 eV higher.", "At a charge of −3, it has 4 Zr at 2.38 to 2.81 Å and 5 O at 2.64 to 2.87 Å, and one O atom has moved 2.9 Å away from it. At a charge of −1, it has 1 O at 1.69 Å, and one O atom has moved 1.0 Å away from it. At a charge of +1, it has 2 O at 1.66 to 1.69 Å. At a charge of +3, it has 3 O at 1.57 to 1.60 Å, and one Zr atom has moved 1.4 Å away from it. At a charge of +5, it has 6 O at 1.69 to 1.73 Å, and one O atom has moved 1.0 Å towards it.", "At a charge of +5 the search's last stage found a form 0.8 eV lower in PBEsol. It isn't counted, since it moved atoms too far out for this cell, may have distorted the crystal as a whole, or didn't settle in r²SCAN, so such a state isn't ruled out, and the energy and levels at that charge may be off by as much. At a charge of +5 the correction for the cell's size is 2.1 eV. It takes the charge as a point, and hasn't been tested here at so high a charge, so what rests on that state is less sure than usual.", "At a charge of +5 a lower form was found that couldn't be counted, so its energy and levels aren't settled. That charge may be the lowest in mid-gap, so the energy there isn't settled.", "These numbers aren't settled, and are only for information. The charges that came out stable are +5, +3, +1, −1 and −3. With the Fermi level at the valence-band top, the formation energy came out at −9.73 eV at a charge of +5. Counted from the valence-band top, the runs put the level (+5/+3) at 2.41 eV. In mid-gap the formation energy came out at 3.34 eV.", "With the Fermi level at the valence-band top, the formation energy is −6.20 eV at a charge of +4. By these runs that charge is never stable.", "With the Fermi level less than 1.63 eV above the valence-band top its energy is below zero, so it would form until it had pushed the Fermi level back.", "The size correction reaches 2.1 eV in the first supercell, so the energy at a charge of +5 is less sure. HSE06 often makes so wide a gap too narrow, by a few tenths of an eV or, in the widest, by over 2 eV, so levels may lie further from one edge or both than is given, and one just inside the true gap may be missed. The edges' error also passes into the formation energies of charged states, and of those with a shallow or localised carrier.", "The chemical potentials rest on energies at 0 K in r²SCAN, by our DFT code, of the elements, the host and any competing phases, each relaxed within its symmetry and searched for lower magnetic states in small cells. Those phases were picked from lists of known and predicted crystals by earlier calculations and learned potentials' estimates, so one may have been missed. Unmeasured cells that seem to be only the host with a little of the guest weren't counted."], "on HSE06": ["Our DFT code then relaxed the perfect cell and ten of the defect's structures in HSE06, on the same lattice. The perfect cell's atoms moved by up to 0.02 Å, which gained 0.05 eV, and the defect's structures were given the same moves beforehand. The valence-band top and the gap of 5.53 eV are HSE06's by our DFT code for the crystal's own cell, whose atoms were relaxed likewise, but on a k-mesh and with its symmetry kept. That widened the gap by 0.03 eV.", "The study in r²SCAN has these doubts. At a charge of +5 a lower form was found that couldn't be counted, so its energy and levels aren't settled. That charge may be the lowest in mid-gap, so the energy there isn't settled. The hybrid started only from what was supplied, and from that study's structures, so a level beside a charge of +5 isn't settled here either.", "At each structure's end our DFT code searched for a lower electronic state, with the net spin free. The atoms were held in that search, so it can miss a state that is lower only once they have moved. For the states that count it found none more than 0.03 eV lower.", "Last, this hybrid relaxed the defect straight from each supplied structure. At −1 that gave the state that counts, whose gain on relaxing is from there.", "With r²SCAN, VASP also relaxed the states that are stable or nearly so in a larger supercell, of 192 atoms whose images lie 14.4 Å apart, and corrected them likewise. That changed their energies by +0.86 eV at +5, +0.30 eV at +4, +0.29 eV at +3, +0.16 eV at +2, −0.03 eV at +1, −0.05 eV at 0, −0.15 eV at −1, −0.13 eV at −2 and −0.15 eV at −3. HSE06 wasn't run in that cell, and its energies at those charges are given the same changes. A still larger cell might move a level by up to as much again, either way. Any other charge takes the change of the nearest one that was repeated.", "As the Fermi level rises through the gap, the defect's charge seems to go from +5 to +3, then +1, then −1, then −3. (+5/+3) isn't settled, and came out 2.62 eV above the valence-band top and 2.91 eV below the conduction-band bottom. It takes more than one electron at once (negative U), and there the charge +4 lies 1.41 eV higher. (+3/+1) lies 3.64 eV above the valence-band top and 1.89 eV below the conduction-band bottom. It takes more than one electron at once (negative U), and there the charge +2 lies 0.52 eV higher. (+1/−1) lies 3.81 eV above the valence-band top and 1.72 eV below the conduction-band bottom. It takes more than one electron at once (negative U), and there the charge 0 lies 0.75 eV higher. (−1/−3) lies 3.94 eV above the valence-band top and 1.59 eV below the conduction-band bottom. It takes more than one electron at once (negative U), and there the charge −2 lies 0.87 eV higher.", "Counting from the valence-band top, the study from r²SCAN's energies, in HSE06's gap of 5.50 eV on r²SCAN's structure, has (+5/+3) at 2.41 eV; (+3/+1) at 3.51 eV; (+1/−1) at 3.73 eV; (−1/−3) at 3.75 eV. Not all of that study's levels are settled.", "At a charge of −3, it has 4 Zr at 2.40 to 2.82 Å and 5 O at 2.64 to 2.87 Å, and one O atom has moved 2.9 Å away from it. At a charge of −1, it has 1 O at 1.69 Å, and one O atom has moved 1.0 Å away from it. At a charge of +1, it has 2 O at 1.66 Å. At a charge of +3, it has 3 O at 1.59 Å, and one Zr atom has moved 1.4 Å away from it. At a charge of +5, it has 6 O at 1.68 to 1.73 Å, and one O atom has moved 1.0 Å towards it.", "The defect's own relaxation in HSE06 gained 0.06 eV at +5, 0.05 eV at +4, 0.04 eV at +3, 0.04 eV at +2, 0.04 eV at +1, 0.04 eV at 0, 0.03 eV at −1, 0.04 eV at −2 and 0.04 eV at −3.", "At a charge of +5 the search's last stage found a form 0.8 eV lower in PBEsol. It isn't counted, since it moved atoms too far out for this cell, may have distorted the crystal as a whole, or didn't settle in r²SCAN, so such a state isn't ruled out, and the energy and levels at that charge may be off by as much. At a charge of +5 the correction for the cell's size is 1.1 eV. It takes the charge as a point, and hasn't been tested here at so high a charge, so what rests on that state is less sure than usual.", "HSE06 often makes so wide a gap too narrow, by a few tenths of an eV or, in the widest, by over 2 eV, so levels may lie further from one edge or both than is given, and one just inside the true gap may be missed."], "on DD-RSH-CAM": ["Our DFT code then relaxed the perfect cell and ten of the defect's structures in DD-RSH-CAM, on the same lattice. The perfect cell's atoms moved by up to 0.06 Å, which gained 0.20 eV, and the defect's structures were given the same moves beforehand. The valence-band top and the gap of 6.48 eV are DD-RSH-CAM's by our DFT code for the crystal's own cell, whose atoms were relaxed likewise, but on a k-mesh and with its symmetry kept. That widened the gap by 0.08 eV. DD-RSH-CAM's share of exact exchange falls from 100% at short range to 20% at long range, which is the inverse of the crystal's electronic permittivity, and is half way between at 0.3 Å. Where a band edge is made of d levels whose shell isn't full, DD-RSH-CAM's gap can be far too wide: by 1 to 3 eV in the monoxides from MnO to NiO (Liu et al., 2020, J. Phys.: Condens. Matter 32, 015502). In our tests it is 0.7 eV too wide in TiO₂, whose shell is empty, and in LiCoO₂, whose cobalt has no moment, it is 6.5 eV where HSE06 gives 4.2.", "The study in r²SCAN has these doubts. At a charge of +5 a lower form was found that couldn't be counted, so its energy and levels aren't settled. That charge may be the lowest in mid-gap, so the energy there isn't settled. The hybrid started only from what was supplied, and from that study's structures, so a level beside a charge of +5 isn't settled here either.", "At each structure's end our DFT code searched for a lower electronic state, with the net spin free. The atoms were held in that search, so it can miss a state that is lower only once they have moved. For the states that count it found none more than 0.03 eV lower.", "Last, this hybrid relaxed the defect straight from each supplied structure. At −1 that gave the state that counts, whose gain on relaxing is from there.", "With r²SCAN, VASP also relaxed the states that are stable or nearly so in a larger supercell, of 192 atoms whose images lie 14.4 Å apart, and corrected them likewise. That changed their energies by +0.86 eV at +5, +0.30 eV at +4, +0.29 eV at +3, +0.16 eV at +2, −0.03 eV at +1, −0.05 eV at 0, −0.15 eV at −1, −0.13 eV at −2 and −0.15 eV at −3. DD-RSH-CAM wasn't run in that cell, and its energies at those charges are given the same changes. A still larger cell might move a level by up to as much again, either way. Any other charge takes the change of the nearest one that was repeated.", "As the Fermi level rises through the gap, the defect's charge seems to go from +5 to +3, then +1, then −1, then −3. (+5/+3) isn't settled, and came out 3.35 eV above the valence-band top and 3.13 eV below the conduction-band bottom. It takes more than one electron at once (negative U), and there the charge +4 lies 1.62 eV higher. (+3/+1) lies 4.41 eV above the valence-band top and 2.07 eV below the conduction-band bottom. It takes more than one electron at once (negative U), and there the charge +2 lies 0.44 eV higher. (+1/−1) lies 4.42 eV above the valence-band top and 2.05 eV below the conduction-band bottom. It takes more than one electron at once (negative U), and there the charge −2 lies 0.98 eV higher.", "Counting from the valence-band top, the study from r²SCAN's energies, in HSE06's gap of 5.5 eV, has (+5/+3) at 2.41 eV; (+3/+1) at 3.51 eV; (+1/−1) at 3.73 eV; (−1/−3) at 3.75 eV. That puts (+5/+3) 3.08 eV, (+3/+1) 1.99 eV, (+1/−1) 1.77 eV and (−1/−3) 1.75 eV below HSE06's conduction-band bottom. Not all of that study's levels are settled.", "At a charge of −3, it has 4 Zr at 2.40 to 2.85 Å and 5 O at 2.64 to 2.88 Å, and one O atom has moved 2.9 Å away from it. At a charge of −1, it has 1 O at 1.67 Å, and one O atom has moved 1.0 Å away from it. At a charge of +1, it has 2 O at 1.64 Å. At a charge of +3, it has 3 O at 1.57 Å, and one Zr atom has moved 1.4 Å away from it. At a charge of +5, it has 6 O at 1.67 to 1.72 Å, and one O atom has moved 1.0 Å towards it.", "The defect's own relaxation in DD-RSH-CAM gained 0.25 eV at +5, 0.21 eV at +4, 0.16 eV at +3, 0.17 eV at +2, 0.16 eV at +1, 0.16 eV at 0, 0.13 eV at −1, 0.17 eV at −2 and 0.17 eV at −3.", "The following capture's numbers are only for information, and aren't settled, since one of its two states isn't counted as stable. At a charge of +1 the defect can capture a hole from the valence-band top, which frees 3.96 eV. Of that relaxation, 0.41 eV is the correction for the cell's size, mostly for the ions' polarisation beyond it. The motion and its forces are only those within the cell. An atom moves by 1.5 Å or more, even to the nearest copy of the final structure. Any error in DD-RSH-CAM's gap passes into these energies. So this capture's relaxation probably includes a step from one well to another, which one pair of parabolas doesn't describe, and no phonon energy, Huang–Rhys factor, barrier or width is given. This capture is at the level (+2/+1), 3.96 eV above the valence-band top and 2.51 eV below the conduction-band bottom. That isn't among the levels above, since the state at a charge of +2 misses being stable by 0.44 eV where it comes nearest. In that state, with one unpaired electron and 61% of the atoms' spin on two Zr, it has 3 O at 1.58 Å, and one Zr atom has moved 1.5 Å away from it.", "At a charge of +5 the search's last stage found a form 0.8 eV lower in PBEsol. It isn't counted, since it moved atoms too far out for this cell, may have distorted the crystal as a whole, or didn't settle in r²SCAN, so such a state isn't ruled out, and the energy and levels at that charge may be off by as much. At a charge of +5 the correction for the cell's size is 1.1 eV. It takes the charge as a point, and hasn't been tested here at so high a charge, so what rests on that state is less sure than usual."]}, "run_times": ["HSE06 single point, with a search for lower states, in our DFT code (96 atoms): 512 s on 8 vCPUs (AMD EPYC).", "HSE06 relaxation, with a search for lower states, in our DFT code, 11 runs (96 to 97 atoms): 405 to 1,831 s each on 8 vCPUs (AMD EPYC, Intel Xeon).", "HSE06 band edges of the host in our DFT code (12 atoms): 16 s on 16 vCPUs (AMD EPYC).", "HSE06 relaxation of the host's own cell in our DFT code (12 atoms): 37 s on 8 vCPUs (AMD EPYC).", "HSE06 band edges of the host in our DFT code (12 atoms): 73 s on 8 vCPUs (Intel Xeon).", "DD-RSH-CAM single point, with a search for lower states, in our DFT code, 2 runs (96 to 97 atoms): 825 to 1,738 s each on 8 vCPUs (AMD EPYC, Intel Xeon).", "DD-RSH-CAM relaxation, with a search for lower states, in our DFT code, 12 runs (96 to 97 atoms): 855 to 4,827 s each on 8 vCPUs (AMD EPYC, Intel Xeon).", "DD-RSH-CAM band edges of the host in our DFT code (12 atoms): 26 s on 16 vCPUs (AMD EPYC).", "DD-RSH-CAM relaxation of the host's own cell in our DFT code (12 atoms): 79 s on 8 vCPUs (AMD EPYC).", "DD-RSH-CAM band edges of the host in our DFT code (12 atoms): 36 s on 8 vCPUs (AMD EPYC).", "HSE06 single point of a reference in our DFT code (4 atoms): 20 s on 8 vCPUs (AMD EPYC).", "r²SCAN single point, with a search for lower states, in our DFT code, 6 runs (96 to 97 atoms): 48 to 106 s each on 8 vCPUs (AMD EPYC).", "r²SCAN single point of a reference in our DFT code (4 atoms): 3 s on 8 vCPUs (AMD EPYC).", "G₀W₀ of the host in our DFT code (12 atoms): 18 s on 16 vCPUs (AMD EPYC).", "G₀W₀ of a doped supercell in our DFT code, 3 runs (97 atoms): 140 to 241 s each on 16 vCPUs (Intel Xeon)."]}